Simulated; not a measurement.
{"formula": "Ni4Rh3Ir2", "space_group": "C2/m", "property": "magnetocrystalline anisotropy and orbital moments", "method": {"name": "r²SCAN with spin–orbit coupling, in the projected form, by second variation, summed by tetrahedra, without the spins' canting", "program": "dft", "known_error": "On 20 ferromagnetic metals in our tests, given their measured structures and orders, it had the measured easy direction for 16 and the anisotropy constant within a factor of two for 10, but another order can reverse its sign. r²SCAN has no unique form for spins that can tilt. On 60 random magnets with small cells, in the DFT code but with smearing, older PAW data and coarser k-meshes, the spin–orbit part in its multicollinear form, which we trust less, differed from the projected form's by a median of 21%, and had the other sign for 6."}, "notes": ["The anisotropy field is 2K/M, the magnetic hardness is √(K/μ₀M²), and the bound on the energy product is for a coercivity as large as that field.", "With so heavy an element, second variation can be a third off a self-consistent result.", "The anisotropy is for 0 K, and includes the dipolar energy. We haven't tested the orbital moments against measurements.", "An element's sites are numbered as they come in the structure.", "The remaining notes are on the crystal's structure and ground state.", "The magnetic orders were compared without spin–orbit coupling, which is strong on Rh, and can change which is lowest.", "r²SCAN can give a metal moments that are too large, or that the real one lacks, and can choose the wrong order."], "structure": {"cell": {"a": 13.675, "b": 2.644, "c": 6.337, "beta": 90.08}, "sites": [["Ni", "4i", 0.2227, 0, 0.3386], ["Ni", "4i", 0.4439, 0, 0.6651], ["Rh", "2a", 0, 0, 0], ["Rh", "4i", 0.1113, 0, 0.6585], ["Ir", "4i", 0.3328, 0, 0.9932]], "relaxed_in": "r²SCAN", "starting_structure": "a calculated one from the Alexandria database"}, "values": {"anisotropy_constant_MJ_per_m3": 4.25, "anisotropy_energy_meV_per_magnetic_atom": 0.51, "easy_axis": "[0.07 0 1]", "hard_axis": "[1 0 −0.31]", "direction_is_clear_of_the_k_point_error": true, "anisotropy_field_T": 17, "magnetic_hardness_parameter": 3.66, "bound_on_the_energy_product_kJ_per_m3": 79, "spin_magnetisation_T": 0.63, "orbital_moments_μB": {"spins along [0.07 0 1]": {"Ni1": 0.062, "Ni2": 0.059, "Rh1": 0.029, "Rh2": 0.07, "Ir": 0.018}, "spins along b": {"Ni1": 0.041, "Ni2": 0.051, "Rh1": 0.061, "Rh2": 0.056, "Ir": 0.043}}}, "ground_state": {"method": "r²SCAN", "program": "dft", "energy_above_hull_meV_per_atom": 55, "magnetic_order": "ferromagnetic"}, "notes_on_the_results": {"notes": ["Spin–orbit coupling is added to the collinear state by second variation. In r²SCAN the spin moments within atomic spheres are Ni1 0.91, Ni2 1.01, Rh1 0.48, Rh2 0.76, Ir 0.34 μB. The magnetic atoms are taken to be those of Ni1, Ni2 and Rh2.", "The easiest direction is [0.07 0 1]. Spins along b cost 0.51 meV per magnetic atom more, and along [1 0 −0.31], the hardest, 0.58. The barrier between the first two is K = 4.25 MJ/m³, to within about 0.23 from the k-points and how they are summed.", "In meV per magnetic atom, the energy along b less that along [0.07 0 1] is made of +0.56 from spin–orbit coupling in second variation with smearing, −0.05 from removing the smearing and +0.00 from the dipolar fields between the atoms (without a sample's shape). Half the change in each element's spin–orbit energy is Ni −0.11, Rh −0.04, Ir +0.68. That splits what two elements cause together equally between them, and would add up to the first part if second order were exact.", "Orbital moments are means over a site's atoms, projected on orthogonalised (Löwdin) atomic orbitals, in second variation, and positive where parallel to the atom's spin.", "The dipolar part is summed over the spin density of the run without spin–orbit coupling. It leaves out each atom's field on itself, taking an atom to be all the points that lie nearest to it.", "In its projected form, r²SCAN sees the spin density only along the direction that is being tested, so a tilt of the spins away from that direction has no exchange field. Symmetry lets the spins cant when they lie along some of these directions. The projected form leaves out the energy of that canting, which can exceed the whole anisotropy, and reverse its sign.", "The finest k-mesh has 10,800 points. The directions' energies are summed on it by tetrahedra, which have no smearing but converge more slowly with the k-mesh. The density, the spin and orbital moments and the elements' shares have a Gaussian smearing of 0.1 eV. The PAW data and the cutoff, of 627 eV, are the defaults of the DFT code."]}, "run_times": {"this_property": ["r²SCAN single point (9 atoms, 400 k-points, spin-polarised): 36 s on 8 vCPUs (Intel Xeon).", "NumPy and SciPy, dipolar sum over the spin density: 5 s on 8 vCPUs (Intel Xeon).", "r²SCAN single point with force-theorem magnetic anisotropy, continued from the converged state, 2 runs (9 atoms, 400 k-points, spin-polarised): 7.3 min (3,200-point k-mesh for the non-self-consistent bands) and 18 min (10,800-point k-mesh for the non-self-consistent bands) on 8 vCPUs (Intel Xeon).", "Together these used 3.5 vCPU-hours."]}}